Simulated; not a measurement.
{"formula": "GeTe", "space_group": "R3m", "property": "cell", "units": {"volume": "Å³ per atom", "a": "Å", "c": "Å"}, "notes": ["A calculated cell leaves out zero-point and thermal expansion, unless its method names them.", "The starting structure is a calculated one from the Materials Project, with 2 atoms in the primitive cell.", "A method without structure_from relaxed the crystal itself. Its time sums all of its runs on this crystal, with any search of magnetic orders. A method with structure_from starts from that ground state, whose runs its time leaves out, and so does one with relaxed_again_from, which then relaxes the crystal by its own method. Runs on elements and free atoms, which many crystals share, are mostly left out too. Machines differ, so like runs' times can differ severalfold. K-points are counted before symmetry."], "caution": "Some of these results are doubtful; see the notes after them.", "calculated": {"the local density approximation": [{"method": "LDA", "program": "our DFT code", "values": {"volume": 25.57, "a": 4.131, "c": 10.38}, "vCPU_hours": 0.031, "longest_run": "Our DFT code, LDA relaxation (2 atoms, 7×7×7 k-mesh, 9 steps): 5 s on 4 vCPUs (AMD EPYC)"}], "GGAs": [{"method": "AM05", "program": "VASP 6.6.1", "values": {"volume": 26.37, "a": 4.164, "c": 10.539}}, {"method": "BLYP", "program": "our DFT code", "caution": "Some of these results are doubtful; see the notes after them.", "values": {"volume": 34.11, "a": 4.285, "c": 12.873}, "vCPU_hours": 0.042, "longest_run": "Our DFT code, BLYP relaxation (2 atoms, 675 k-points, 7 steps): 7 s on 4 vCPUs (AMD EPYC)", "notes_on_the_results": {"notes": ["Its layers, chains or molecules are all but unbound in this functional, so its volume probably depends on where the relaxation stopped."]}}, {"method": "PBE", "program": "our DFT code", "values": {"volume": 28.16, "a": 4.226, "c": 10.923}, "vCPU_hours": 0.029, "longest_run": "Our DFT code, PBE relaxation (2 atoms, 9×9×9 k-mesh, 6 steps): 5 s on 4 vCPUs (AMD EPYC)"}, {"method": "PBEsol", "program": "our DFT code", "values": {"volume": 26.19, "a": 4.162, "c": 10.475}, "vCPU_hours": 0.032, "longest_run": "Our DFT code, PBEsol single point with band energies (2 atoms, 432 k-points, bands at 11 k-points): 6 s on 4 vCPUs (Intel Xeon)"}, {"method": "revPBE", "program": "our DFT code", "values": {"volume": 29.21, "a": 4.25, "c": 11.202}, "vCPU_hours": 0.034, "longest_run": "Our DFT code, revPBE relaxation (2 atoms, 9×9×9 k-mesh, 6 steps): 6 s on 4 vCPUs (AMD EPYC)"}, {"method": "RPBE", "program": "our DFT code", "values": {"volume": 29.73, "a": 4.259, "c": 11.357}, "vCPU_hours": 0.038, "longest_run": "Our DFT code, RPBE relaxation (2 atoms, 9×9×9 k-mesh, 6 steps): 6 s on 4 vCPUs (AMD EPYC)"}, {"method": "PBEsol, at 300 K with vibrations, on the crystal relaxed again in that", "program": "Our DFT code; the learned potential PET-OMAD; the learned potential PET-MAD; the learned potential PET-OMat", "relaxed_again_from": "r²SCAN+rVV10", "calculation": "quasi-harmonic phonons", "notes": ["Learned potentials only chose its wavevectors and screened its stability."], "values": {"volume": 26.48}, "details": {"volume": "and 26.19 without them"}, "vCPU_hours": 12, "longest_run": "Our DFT code, PBEsol single point (12 atoms, 180 k-points): 55 s on 16 vCPUs (Intel Xeon)"}], "GGAs with dispersion forces": [{"method": "BEEF-vdW", "program": "VASP 6.6.1", "values": {"volume": 30.13, "a": 4.252, "c": 11.545}}, {"method": "optB86b-vdW", "program": "VASP 6.6.1", "values": {"volume": 27.37, "a": 4.204, "c": 10.731}}, {"method": "optB88-vdW", "program": "VASP 6.6.1", "values": {"volume": 28.44, "a": 4.235, "c": 10.986}}, {"method": "PBE+D3", "program": "our DFT code", "caution": "Some of these results are doubtful; see the notes after them.", "values": {"volume": 28.4, "a": 4.218, "c": 11.06}, "vCPU_hours": 0.039, "longest_run": "Our DFT code, PBE+D3 relaxation (2 atoms, 9×9×9 k-mesh, 6 steps): 6 s on 4 vCPUs (AMD EPYC)"}, {"method": "rev-vdW-DF2", "program": "VASP 6.6.1", "values": {"volume": 27.59, "a": 4.211, "c": 10.776}}, {"method": "rVV10", "program": "VASP 6.6.1", "values": {"volume": 29.44, "a": 4.277, "c": 11.152}}, {"method": "vdW-DF-cx", "program": "VASP 6.6.1", "values": {"volume": 26.64, "a": 4.179, "c": 10.567}}, {"method": "vdW-DF2", "program": "VASP 6.6.1", "values": {"volume": 33.78, "a": 4.362, "c": 12.302}}, {"method": "vdW-DF3-opt2", "program": "VASP 6.6.1", "values": {"volume": 27.4, "a": 4.205, "c": 10.734}}], "meta-GGAs": [{"method": "LAK", "program": "VASP 6.6.1", "values": {"volume": 32.83, "a": 4.195, "c": 12.924}}, {"method": "MS2", "program": "VASP 6.6.1", "values": {"volume": 25.96, "a": 4.153, "c": 10.428}}, {"method": "OFR2", "program": "VASP 6.6.1", "values": {"volume": 26.46, "a": 4.152, "c": 10.633}}, {"method": "revTPSS", "program": "VASP 6.6.1", "values": {"volume": 26.83, "a": 4.177, "c": 10.654}}, {"method": "r²SCAN", "program": "our DFT code", "values": {"volume": 27.98, "a": 4.187, "c": 11.058}, "vCPU_hours": 0.038, "longest_run": "Our DFT code, r²SCAN relaxation (2 atoms, 7×7×7 k-mesh, 7 steps): 6 s on 4 vCPUs (AMD EPYC)"}, {"method": "r²SCAN", "program": "VASP 6.6.1", "values": {"volume": 27.96, "a": 4.189, "c": 11.04}}, {"method": "r²SCAN+D4", "program": "our DFT code", "values": {"volume": 27.99, "a": 4.178, "c": 11.107}, "vCPU_hours": 0.049, "longest_run": "Our DFT code, r²SCAN+D4 relaxation (2 atoms, 9×9×9 k-mesh, 6 steps): 11 s on 4 vCPUs (Intel Xeon 6975P-C)"}, {"method": "r²SCAN+rVV10", "program": "our DFT code", "values": {"volume": 27.16, "a": 4.172, "c": 10.81}, "vCPU_hours": 0.054, "longest_run": "Our DFT code, r²SCAN+rVV10 single point with band energies (2 atoms, 432 k-points, bands at 249 k-points): 11 s on 4 vCPUs (Intel Xeon Platinum 8488C)"}, {"method": "SCAN", "program": "VASP 6.6.1", "values": {"volume": 26.56, "a": 4.18, "c": 10.534}}, {"method": "r²SCAN+rVV10, at 300 K with vibrations", "program": "Our DFT code; the learned potential PET-OMAD; the learned potential PET-MAD; the learned potential PET-OMat", "structure_from": "r²SCAN+rVV10", "calculation": "quasi-harmonic phonons", "notes": ["Learned potentials only chose its wavevectors and screened its stability."], "values": {"volume": 27.51}, "details": {"volume": "and 27.16 without them"}, "vCPU_hours": 17, "H100_GPU_hours": 0.0094, "longest_run": "Our DFT code, r²SCAN+rVV10 single point (16 atoms, 144 k-points): 3.8 min on 4 vCPUs (Intel Xeon Platinum 8488C)"}], "hybrid functionals": [{"method": "B3LYP", "program": "our DFT code", "caution": "Some of these results are doubtful; see the notes after them.", "values": {"volume": 69.33, "a": 4.034, "c": 29.512}, "vCPU_hours": 0.89, "longest_run": "Our DFT code, B3LYP relaxation (2 atoms, 196 k-points, 38 steps): 1.7 min on 16 vCPUs (AMD EPYC)", "notes_on_the_results": {"notes": ["Its relaxation moved far from the starting structure, so its bonding may differ from the real crystal's.", "Its layers, chains or molecules are all but unbound in this functional, so its volume probably depends on where the relaxation stopped."]}}, {"method": "HSEsol", "program": "our DFT code", "values": {"volume": 26.52, "a": 4.142, "c": 10.71}, "vCPU_hours": 1.3, "longest_run": "Our DFT code, HSEsol relaxation (2 atoms, 196 k-points, 7 steps): 4.0 min on 16 vCPUs (Intel Xeon)"}, {"method": "PBE0", "program": "our DFT code", "values": {"volume": 27.95, "a": 4.173, "c": 11.12}, "vCPU_hours": 0.19, "longest_run": "Our DFT code, PBE0 relaxation (2 atoms, 196 k-points, 6 steps): 13 s on 16 vCPUs (AMD EPYC)"}, {"method": "r²SCAN0", "program": "our DFT code", "values": {"volume": 28.09, "a": 4.153, "c": 11.285}, "vCPU_hours": 0.19, "longest_run": "Our DFT code, r²SCAN0 relaxation (2 atoms, 196 k-points, 6 steps): 13 s on 16 vCPUs (AMD EPYC)"}, {"method": "r²SCANh", "program": "our DFT code", "values": {"volume": 28.13, "a": 4.172, "c": 11.194}, "vCPU_hours": 0.25, "longest_run": "Our DFT code, r²SCANh single point (2 atoms, 7×7×7 k-mesh): 25 s on 16 vCPUs (Intel Xeon)"}], "quantum Monte Carlo and coupled clusters": [{"method": "AFQMC", "program": "Our DFT code; VASP 6.6.1", "structure_from": "r²SCAN+rVV10", "calculation": "AFQMC on the volume", "qualified_as": {"volume": "in a supercell of 8 atoms, carried to the infinite crystal by the RPA"}, "uncertainty_of_the_calculation": {"volume": 0.38}, "notes": ["Our DFT code calculated the energy by auxiliary-field quantum Monte Carlo (AFQMC) at 24.57, 27.16 and 30.01 Å³ per atom, in a supercell of 8 atoms at one k-point, with a basis made from PBEsol's orbitals. VASP carried it to the infinite crystal by the random-phase approximation (RPA) on Hartree–Fock orbitals. The cell's shape changes as it does under a slight pressure in r²SCAN+rVV10. At each volume, r²SCAN+rVV10 relaxed the atoms."], "values": {"volume": 27.85}}]}, "notes_on_the_results": {"notes_on_several_methods": [{"methods": ["PBE+D3", "revPBE+D3", "r²SCAN+D3", "HSE06+D3"], "note": "D3's coefficients change steeply with this crystal's size, which may have given it a false cell, energy, modulus or magnetic order."}]}}